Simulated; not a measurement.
{"formula": "SnTe3O8", "space_group": "Ia-3", "property": "band gap under pressure", "method": {"name": "r²SCAN, from cells of slightly less and more volume with the shape and atoms relaxed, at 0 K", "program": "dft", "known_error": "In our tests of r²SCAN on nine mostly stiff crystals without moments, the gap's dE/d ln V was on average 1.0 eV from the measured one and its dE/dP 7 meV per GPa, though a soft crystal's error per GPa can be many times that."}, "notes": ["The slopes leave out spin–orbit coupling, which can change them.", "The remaining notes are on the crystal's structure and ground state.", "The gap in r²SCAN is typically 20 to 30% too narrow, by our tests."], "caution": "Some of these results are doubtful; see the notes after them.", "structure": {"cell": {"a": 11.256}, "sites": [["Sn", "8a", 0, 0, 0], ["Te", "24d", 0.2024, 0, 0.25], ["O", "16c", 0.1662, 0.1662, 0.1662], ["O", "48e", 0.0674, 0.1391, 0.5966]], "relaxed_in": "r²SCAN", "starting_structure": "a measured one from the Crystallography Open Database"}, "values": {"gap_slope_with_pressure_meV_per_GPa": 94.3, "gap_slope_with_log_volume_eV": -3.37, "least_direct_gap_slope_with_log_volume_eV": -3.36, "hydrostatic_bulk_modulus_GPa": 35.7}, "ground_state": {"method": "r²SCAN", "program": "dft", "energy_above_hull_meV_per_atom": 0, "band_gap_eV": 3.84, "band_gap_with_spin_orbit_eV": 3.79, "magnetic_order": "none"}, "notes_on_the_results": {"notes": ["With 2% less and more volume (steps of 0.02 in ln V), and the shape and atoms relaxed, the pressure changes by +0.78 and −0.65 GPa, which is a bulk modulus of 35.7 GPa.", "The r²SCAN gap changes by +68 meV when squeezed and by −67 meV when stretched, so dE/d ln V is −3.37 eV and dE/dP is 94.3 meV per GPa.", "The gap stays direct, so the least direct gap has nearly the same slope.", "Its elastic constants give a hydrostatic bulk modulus of 32.9 GPa instead, so the modulus and any slopes are rough."]}, "run_times": {"this_property": ["r²SCAN relaxation in a fixed cell, 3 runs (48 atoms, 4×4×4 k-mesh): from 12 s (1 step) to 36 s (4 steps) on 16 vCPUs (AMD EPYC), summing to 83 s.", "r²SCAN single point with band energies, 3 runs (48 atoms, 3×3×3 k-mesh, bands at 18 k-points): 19 s each on 16 vCPUs (AMD EPYC), summing to 57 s.", "Together these used 37 vCPU-minutes."]}}